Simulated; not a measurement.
{"formula": "Cd3ZnTe4", "space_group": "P-43m", "property": "Seebeck coefficient against doping and temperature", "of": {"carriers": "holes"}, "method": {"name": "Boltzmann equation at a constant relaxation time, on r²SCAN's bands with spin–orbit coupling and without rVV10", "program": "The DFT code and BoltzTraP2 26.3.1"}, "notes": ["BoltzTraP2 interpolated the bands from 58 k-points that symmetry leaves distinct, and misses further points near the edges by about 1 meV.", "Each mass is that of one parabolic band with as many holes and the same conductivity or Seebeck coefficient.", "While one sign of carrier conducts, the coefficient depends on how the relaxation time changes with energy, and not on its length. The second set of values has scattering in proportion to the density of states, which in doped crystals missed measurements by more, nearly always falling short, and sometimes had the wrong sign.", "Doping only moves the Fermi level in the static crystal's bands, which is crude at 10²¹ per cm³. Phonon drag and polarons are left out, and whether the crystal can be so doped or so heated isn't calculated.", "The remaining notes are on the crystal's structure and ground state.", "The gap in r²SCAN+rVV10 is typically 20 to 30% too narrow, by our tests.", "With spin–orbit coupling a gap in r²SCAN+rVV10 is usually too narrow, so it needn't be nearer the real one than the gap without."], "caution": "Some of these results are doubtful; see the notes after them.", "structure": {"cell": {"a": 6.406}, "sites": [["Cd", "3c", 0, 0.5, 0.5], ["Zn", "1a", 0, 0, 0], ["Te", "4e", 0.2393, 0.2393, 0.2393]], "relaxed_in": "r²SCAN+rVV10", "starting_structure": "an ordered model of a disordered alloy, made by putting other elements into a structure from the Materials Project or the Crystallography Open Database and relaxing it with the learned potential PET-OMat"}, "values": {"net_doping_per_cm3": [1e+18, 1e+19, 1e+20, 1e+21], "seebeck_coefficient_microvolt_per_K": {"300 K": [474, 280, 112, 32], "600 K": [569, 372, 186, 65], "900 K": [623, 430, 239, 95]}, "seebeck_coefficient_with_scattering_by_density_of_states_microvolt_per_K": {"300 K": [421, 230, 74, 10], "600 K": [512, 316, 135, 24], "900 K": [464, 367, 179, 41]}, "conductivity_over_relaxation_time_1e18_per_ohm_m_s": {"300 K": [0.049, 0.49, 4.7, 37], "600 K": [0.046, 0.46, 4.5, 37], "900 K": [0.044, 0.43, 4.2, 36]}, "undoped_seebeck_coefficient_microvolt_per_K": {"600 K": -618, "900 K": -401}, "undoped_seebeck_coefficient_with_scattering_by_density_of_states_microvolt_per_K": {"600 K": -888, "900 K": -589}, "undoped_conductivity_over_relaxation_time_1e18_per_ohm_m_s": {"600 K": 0.00011, "900 K": 0.0063}, "undoped_carriers_of_each_sign_per_cm3": {"600 K": 380000000000000.0, "900 K": 2.4e+16}, "fermi_level_below_the_valence_band_top_eV": {"300 K": [-0.08, -0.01, 0.08, 0.35], "600 K": [-0.21, -0.09, 0.05, 0.34], "900 K": [-0.37, -0.19, 0.01, 0.32]}, "conductivity_mass_in_electron_masses": {"300 K": [0.57, 0.58, 0.6, 0.76], "600 K": [0.61, 0.61, 0.63, 0.77], "900 K": [0.65, 0.65, 0.67, 0.78]}, "seebeck_mass_in_electron_masses": {"300 K": [0.86, 0.86, 0.89, 1.1], "600 K": [0.9, 0.9, 0.92, 1.1], "900 K": [0.94, 0.95, 0.96, 1.1]}, "highest_power_factor_over_relaxation_time_1e10_W_per_m_K2_s": {"300 K": 5.9, "600 K": 17, "900 K": 33}, "doping_at_that_power_factor_per_cm3": {"300 K": 7e+19, "600 K": 2e+20, "900 K": 1e+21}, "seebeck_coefficient_at_that_power_factor_microvolt_per_K": {"300 K": 130, "600 K": 127, "900 K": 97}, "with_a_coefficient_of_at_least_100_microvolt_per_K": {"highest_power_factor_over_relaxation_time_1e10_W_per_m_K2_s": {"900 K": 33}, "doping_at_that_power_factor_per_cm3": {"900 K": 9e+20}, "seebeck_coefficient_at_that_power_factor_microvolt_per_K": {"900 K": 100}}, "gap_of_these_bands_eV": 1.07}, "ground_state": {"method": "r²SCAN+rVV10", "program": "dft", "energy_above_hull_meV_per_atom": 8, "magnetic_order": "none"}, "notes_on_the_results": {"notes": ["The bands have a gap of 1.07 eV, against a gap of 1.33 eV without spin–orbit coupling.", "Within 0.3 eV of their top, the valence bands have maxima at Γ (one valley, shared by 2 bands).", "The undoped values hang on the gap, and the coefficient above all on the assumption that electrons and holes have the same relaxation time. At 600 and 900 K they hold only for a perfect crystal, since a real one's defects can outnumber so few carriers. At 600 K the coefficient can be tens of μV/K off, since the sums count no state over 18 kT from the Fermi level. At 300 K the gap is too wide for the sums to give them.", "The highest power factor is sought among the dopings of 10¹⁷ to 10²¹ per cm³ that give the coefficient the carriers' own sign, and leave the Fermi level within 0.5 eV of the gap. At 900 K its coefficient is under 100 μV/K in size, so the carriers' own conduction of heat would leave a poor thermoelectric."], "on_the_method": {"known_error": "In our only tests with gaps over 1 eV in r²SCAN, on three oxides and TiCoSb, whose gaps reach 2.2 eV, it fell short of all 14 measured coefficients, typically by a third."}}, "run_times": {"this_property": ["r²SCAN single point, 2 runs (8 atoms): 6 s (32 k-points) and 8 s (128 k-points) on 4 vCPUs (AMD EPYC).", "r²SCAN single point with band energies, 2 runs (8 atoms, 32 k-points): 8 s (bands at 19 k-points) and 8 s (bands at 8 k-points) on 4 vCPUs (AMD EPYC).", "r²SCAN+SOC single point with band energies, 2 runs (8 atoms, 32 k-points): 25 s (bands at 14 k-points) and 29 s (bands at 10 k-points) on 4 vCPUs (AMD EPYC).", "r²SCAN+SOC single point with band energies, 2 runs (8 atoms, 32 k-points): 13 s (bands at 16 k-points) and 21 s (bands at 46 k-points) on 16 vCPUs (AMD EPYC).", "BoltzTraP2, band interpolation and Boltzmann transport (8 atoms, 16 bands, 58 irreducible k-points): 6 s on 4 vCPUs (AMD EPYC).", "BoltzTraP2, band interpolation and search for valleys (8 atoms, 16 bands, 58 irreducible k-points): 5 s on 4 vCPUs (AMD EPYC).", "Together these used 15 vCPU-minutes."]}}